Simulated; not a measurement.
{"formula": "Mg8Ni", "space_group": "I4/mmm", "property": "Bader charges", "method": {"name": "r²SCAN, with Bader's analysis of the density", "program": "our DFT code", "known_error": "In our tests on over 100 crystals, our DFT code's and VASP's mean charges of an element differed by 0.01 e in the median, and by about 0.3 e at most, in perchlorates, where our DFT code's match a calculation with all the electrons."}, "notes": ["A Bader charge is not an oxidation state: in a salt it's usually smaller, and in an alloy it also counts how the atoms share the space.", "Our own script averages the atoms' charges, and gives any maximum of the density on a bond between two like atoms of a non-metal or metalloid to those atoms.", "Electrons between the atoms, as in an electride, count as an atom's unless the density has a maximum there."], "caution": "Some of these results are doubtful; see the notes after them.", "structure": {"cell": {"a": 10.29, "c": 3.435}, "sites": [["Mg", "8h", 0.3521, 0.3521, 0], ["Mg", "8i", 0.3321, 0, 0], ["Ni", "2a", 0, 0, 0]], "relaxed_in": "r²SCAN", "starting_structure": "a calculated one from the Alexandria database"}, "values": {"mean_charges_e": {"Mg": null, "Ni": -5.48}, "mean_basin_volumes_Å3": {"Mg": 13.9, "Ni": 62.2}, "electrons_outside_the_atoms_per_formula_unit": null}, "ground_state": {"method": "r²SCAN", "program": "our DFT code", "energy_above_hull_meV_per_atom": 65, "magnetic_order": "none"}, "notes_on_the_results": {"notes": ["The density has maxima away from the nuclei, whose 0.91 electrons per formula unit belong to no atom.", "Some are so faint that a small change of the density could remove them. Mg has +0.80 e with them and about +0.69 without, so its charge is not settled.", "The basins leave out 5% of the cell, where the density is under 0.001 electrons per bohr³ or belongs to no atom."]}, "run_times": {"this_property": ["Our DFT code, r²SCAN single point with Bader charges (9 atoms, 648 k-points): 75 s on 4 vCPUs (AMD EPYC)."]}}